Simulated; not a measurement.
{"series": "Capture at the levels of F_N–P_N in wurtzite GaN", "what_changes": "the charge", "about": "These values are gathered from the members' own records, and the series may have further members that aren't given here. A pair of members is compared in the methods that have both. The methods disagree on it if two put it in opposite orders, each by more than any stated margin, and it's otherwise too close to tell if one is within that margin. Signs are counted likewise. A percentage is null where the mean size is within the margin. Agreement between methods doesn't show that they're right.", "quantities": [{"quantity": "the level above the valence band, in eV", "methods_and_checks": ["DFT, in supercells of 120 to 224 sites, with the screened hybrid HSE06, r²SCAN with 1/ε∞ of exact exchange (DD-r²SCAN), the middle-range hybrid HISS and plain r²SCAN. Each has its own band edges and its own curves, along the line between the two charges' minima. A small v is a vacancy. HSE06's levels passed their lab check, missing 55 measured ones, mostly in Si, Ge and GaN, by 0.13 eV on average (10% of the gap), while HISS's and r²SCAN's failed it. HSE06's differences within a host missed by 0.14 eV, nearly their own mean size, its only three in oxides were about 0.4 eV too shallow, and no gate oxide or silicon nitride was checked."], "members": [{"member": "(+2/+1)", "note": "+1 is never the stable charge. Its own record has further notes.", "HSE06": 2.52, "DD-r²SCAN": 2.72, "HISS": 3.0, "r²SCAN": 1.91}, {"member": "(+1/0)", "note": "+1 is never the stable charge.", "HSE06": 2.01, "DD-r²SCAN": 2.26, "HISS": 2.43, "r²SCAN": 1.46}], "agreement": {"margin": 0.03, "all methods": {"on_each_member's_sign": {"disagree": 0}, "on_each_pair's_order": {"disagree": 0}}, "DD-r²SCAN against HSE06": {"on_each_member's_sign": {"disagree": 0}, "on_each_pair's_order": {"disagree": 0}, "mean_difference": 0.225, "mean_absolute_difference_as_percent_of_the_mean_size": 9.9, "mean_absolute_difference_in_changes_between_members_as_percent_of_their_mean_size": 9.8}, "HISS against HSE06": {"on_each_member's_sign": {"disagree": 0}, "on_each_pair's_order": {"disagree": 0}, "mean_absolute_difference_as_percent_of_the_mean_size": 19.9, "mean_absolute_difference_in_changes_between_members_as_percent_of_their_mean_size": 11.8}, "r²SCAN against HSE06": {"on_each_member's_sign": {"disagree": 0}, "on_each_pair's_order": {"disagree": 0}, "mean_absolute_difference_as_percent_of_the_mean_size": 25.6, "mean_absolute_difference_in_changes_between_members_as_percent_of_their_mean_size": 11.8}}}, {"quantity": "the mean of the two charges' relaxation energies, in eV", "methods_and_checks": ["DFT, in supercells of 120 to 224 sites, with the screened hybrid HSE06, r²SCAN with 1/ε∞ of exact exchange (DD-r²SCAN), the middle-range hybrid HISS and plain r²SCAN. Each has its own band edges and its own curves, along the line between the two charges' minima. A small v is a vacancy. These missed their lab check: 20 in HSE06, mostly in GaN, were too large by 0.17 eV on average (53% of their mean), as an offset and not a factor, though changes within a host were good to 28%."], "members": [{"member": "(+2/+1)", "note": "+1 is never the stable charge. Its own record has further notes. HSE06's, DD-r²SCAN's, HISS's and r²SCAN's rest on an extended curve."}, {"member": "(+1/0)", "note": "+1 is never the stable charge.", "HSE06": 1.03, "DD-r²SCAN": 1.07, "HISS": 1.17, "r²SCAN": 0.94}]}, {"quantity": "the classical barrier to capturing an electron, in eV, where the level is in the gap and the curves give one under 2.5", "methods_and_checks": ["DFT, in supercells of 120 to 224 sites, with the screened hybrid HSE06, r²SCAN with 1/ε∞ of exact exchange (DD-r²SCAN), the middle-range hybrid HISS and plain r²SCAN. Each has its own band edges and its own curves, along the line between the two charges' minima. A small v is a vacancy. These missed their lab check: half of 16 in HSE06 were 0.12 to 2.3 eV where the measured activation energy is under 0.09, so a high one doesn't show that the real capture is slow."], "members": [{"member": "(+2/+1)", "note": "+1 is never the stable charge. Its own record has further notes. HSE06's, DD-r²SCAN's, HISS's and r²SCAN's rest on an extended curve.", "HSE06": 0.07, "DD-r²SCAN": 0.03, "HISS": 0.03}, {"member": "(+1/0)", "note": "+1 is never the stable charge.", "HSE06": 0.01, "DD-r²SCAN": 0.03, "HISS": 0.05, "r²SCAN": 0.0}]}, {"quantity": "the classical barrier to capturing a hole, in eV, where the level is in the gap and the curves give one under 2.5", "methods_and_checks": ["DFT, in supercells of 120 to 224 sites, with the screened hybrid HSE06, r²SCAN with 1/ε∞ of exact exchange (DD-r²SCAN), the middle-range hybrid HISS and plain r²SCAN. Each has its own band edges and its own curves, along the line between the two charges' minima. A small v is a vacancy. These missed their lab check: half of 16 in HSE06 were 0.12 to 2.3 eV where the measured activation energy is under 0.09, so a high one doesn't show that the real capture is slow."], "members": [{"member": "(+2/+1)", "note": "+1 is never the stable charge. Its own record has further notes.", "r²SCAN": 0.09}, {"member": "(+1/0)", "note": "+1 is never the stable charge. HSE06's and DD-r²SCAN's rest on an extended curve."}]}]}